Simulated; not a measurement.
{"formula": "CuBS2", "space_group": "I-42d", "property": "point defect", "of": {"defect": "B on S's site"}, "method": {"name": "r²SCAN supercell at one k-point, searched from several starting structures in PBEsol, corrected for its size, and set against HSE06's band edges", "program": "VASP 6.6.1, with our DFT code for the band edges and the permittivity, and pydefect 0.10.1 for the correction", "known_error": "This sort of defect wasn't checked systematically, but donors' levels deeper than 0.1 eV were 0.4 eV from measured ones on average, and anion vacancies' 0.6 eV; formation energies were 0.5 eV off for Schottky and Frenkel pairs, nearly all in halides, and a like calculation of neutral oxygen vacancies was 0.8 eV off."}, "notes": ["Charges from +1 to −3 were calculated, in a supercell of 64 atoms whose images lie 10.0 Å apart. There, at one mean-value k-point, away from Γ, VASP relaxed twelve defect structures with PBEsol, and then, with r²SCAN, the best at each charge that the defect held. A relaxation stops, often at its first step in the second functional, once it is predicted to gain under 4 meV more in the first or 8 meV in the second, and that gain is counted. One that runs out of steps may have up to 50 meV left. The size correction (after Kumagai and Oba) uses a static permittivity of 9.0 to 9.2 by axis.", "The remaining notes are on the crystal's structure and ground state.", "r²SCAN puts Cu's and Ag's filled d levels too high, so such a compound's gap is typically 0.6 to 1.1 eV too narrow, and can close."], "caution": "Some of these results are doubtful; see the notes after them.", "values": {"host_band_gap_eV": 2.77, "stable_charges": null, "transition_levels": [{"charges": "0/-1", "above_valence_band_eV": null, "below_conduction_band_eV": null}, {"charges": "-1/-3", "above_valence_band_eV": 2.49, "below_conduction_band_eV": 0.28}], "formation_energy_with_fermi_level_at_valence_band_top_eV": {"0": null, "-1": 3.93, "-2": 6.43, "-3": 8.9}, "formation_energy_with_fermi_level_in_mid_gap_eV": 2.55, "growth_for_these_energies": {"favours_the_defect": "most", "chemical_potentials_from_elements_at_0_K_eV": {"B": -0.3, "S": -0.74}, "in_equilibrium_with": ["elemental Cu", "solid CuB₄S₂ from our own calculations"]}, "opposite_growth": {"chemical_potentials_from_elements_at_0_K_eV": {"B": -0.71, "S": -0.36}, "in_equilibrium_with": ["solid B₂S₃ from our own calculations", "solid Cu₃BS₄ from Alexandria"], "adds_to_formation_energy_eV": 0.79}, "unpaired_electrons": {"0": 1, "-1": 0, "-3": 0}}, "structure": {"cell": {"a": 4.988, "c": 9.042}, "sites": [["Cu", "4a", 0, 0, 0], ["B", "4b", 0, 0, 0.5], ["S", "8d", 0.303, 0.25, 0.125]], "relaxed_in": "r²SCAN", "starting_structure": "a calculated one from the Materials Project"}, "ground_state": {"method": "r²SCAN", "program": "our DFT code", "energy_above_hull_meV_per_atom": 0, "magnetic_order": "none"}, "notes_on_the_results": {"notes": ["Aligned by the mean electrostatic potential, HSE06's valence-band top lies 0.72 eV below r²SCAN's, and its conduction-band bottom 0.08 eV above r²SCAN's, whose gap is 1.97 eV with the supercell's settings. Unless it is said below, a deep level stays put while those edges move, so its depth changes by that edge's shift.", "The level (−1/−3) takes more than one electron at once, but there the charge −2 lies 0.01 eV higher, so near that a negative U isn't shown. It isn't clear whether one of its orbitals shifts with a band edge from r²SCAN to HSE06, which leaves its acceptor level (between 0.43 and 1.15 eV above the valence-band top) unsettled.", "At a charge of −3, it has 2 B at 1.56 Å and 2 Cu at 2.04 Å, where S had 2 B at 1.95 Å and 2 Cu at 2.26 Å, and 2 B atoms have moved 0.9 Å off their sites. At a charge of −1, it has 2 B at 1.71 Å and 2 Cu at 2.06 Å, where S had 2 B at 1.95 Å and 2 Cu at 2.26 Å, and lies 0.3 Å off the site. At a charge of 0, with one unpaired electron and 50% of the atoms' spin on one B and two Cu, it has 2 B at 1.73 Å and 2 Cu at 2.09 Å, where S had 2 B at 1.95 Å and 2 Cu at 2.26 Å, and lies 0.3 Å off the site.", "At a charge of 0 the defect can capture an electron from the conduction-band bottom, which frees 1.61 eV. Its luminescence isn't settled, since its level (0/−1) turns on whether one of its orbitals moves with a band edge, which is in doubt, so these numbers are only for information. The atoms then move, by 1.1 amu^½ Å in mass-weighted distance, and give 0.13 eV to phonons, so the emission peaks at 1.48 eV. Of that relaxation, 0.03 eV is the correction for the cell's size, mostly for the ions' polarisation beyond it. The motion and its forces are only those within the cell. By the forces that set off that motion, the phonons' mean energy is 58 meV, and so the Huang–Rhys factor is 2.3. That makes the band 0.21 eV wide at half its height in the cold, and 0.23 eV at 300 K. The two states' parabolas cross 4.1 eV up, which is the classical barrier to capture without light. Any error in HSE06's gap passes into these energies.", "That near the conduction-band bottom, and at so high a charge, (−1/−3) may not lie in the gap at all, given the error of the correction for the cell's size.", "This method gives each carrier all of its band edge's move from r²SCAN to HSE06, or none of it, though a carrier may really take a part. Carriers that several atoms near the defect share are given none, which may leave the calculated state too low at a charge of +1 and 0. Carriers in a wide orbital are given all of it, which raises the calculated state by 1.4 eV at a charge of +1, and may be too much. So the energy at a charge of +1 or 0 turns on that, and isn't settled. That leaves the list of stable charges and the level (0/−1) unsettled.", "These numbers aren't settled, and are only for information. The charges that came out stable are 0, −1 and −3. With the Fermi level at the valence-band top, the formation energy came out at 3.72 eV at a charge of +1 and 2.78 eV at 0. Counted from the valence-band top, the runs put the level (0/−1) at 1.15 eV.", "The size correction reaches 2.2 eV, so the energy at a charge of −3 is less sure. Only the nearest neighbours are listed, so longer bonds may be left out. HSE06 often makes so wide a gap too narrow, by a few tenths of an eV or, in the widest, by over 2 eV, so levels may lie further from one edge or both than is given, and one just inside the true gap may be missed. The edges' error also passes into the formation energies of charged states, and of those with a shallow or localised carrier."]}, "run_times": {"this_property": ["Our DFT code, r²SCAN single point (8 atoms, 75 k-points): 4 s on 4 vCPUs (AMD EPYC).", "Our DFT code, HSE06 single point with band energies (8 atoms, 75 k-points, bands at 2 k-points): 20 s on 16 vCPUs (AMD EPYC).", "Our DFT code, r²SCAN single point with band energies (8 atoms, 6×6×6 k-mesh, bands at 4 k-points): 6 s on 4 vCPUs (AMD EPYC).", "Our DFT code, r²SCAN DFPT Γ-point phonons, permittivity and Born charges with their ground state (8 atoms, 128 k-points, 128-point k-mesh for the density and further k-points of its own for the field's response): 12 s on 16 vCPUs (AMD EPYC).", "pydefect, finite-size charge corrections, 20 runs: 2 to 4 s each on 4 vCPUs (AMD EPYC), summing to 56 s.", "Its runs, timed or not, include those on the perfect crystal, and any on an element, but not those behind its hull of competing phases."]}}